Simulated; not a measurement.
{"formula": "Yb2Mn2O7", "space_group": "Fd-3m", "property": "relaxed structure and formation energy", "method": {"name": "r²SCAN+U (U = 1.7 eV on Mn)", "program": "our DFT code", "known_error": "On oxides and halides with a U in our tests, it missed measured formation enthalpies by 0.03 eV per atom and volumes by 1% on average."}, "notes": ["A learned potential took the relaxation's first steps, and DFT finished it. No distortion of lower symmetry was looked for, except any that an order of spins or orbitals brings, so the crystal may be unstable against one.", "The values with spin–orbit coupling rest on a further run, with no atom moved and the spins started along c. All the others leave it out. In our tests on six compounds, our DFT code and VASP differed by 0.01 eV per atom on average in the coupling's effect on the formation energy.", "The hull is built from a list of measured and predicted phases of these elements, in the same method. Most of those were relaxed by a learned potential and then loosely by DFT, which in a few left the potential's cell as it was.", "The energies of the metals with a U, and of O₂, F₂ and Cl₂, each have a shift that is fitted to measured formation enthalpies.", "A label such as O1 counts that element's sites, in the structure's order.", "The formation energy is relative to fcc Yb, Mn's fitted energy and O₂'s fitted energy.", "Our list of phases has no other structure of this formula, so none was compared.", "r²SCAN binds trivalent Yb too weakly, by about 0.6 eV for each Yb atom beyond its usual error, and divalent YbCl₂ by 0.4, in our tests against measurement. It also puts Yb's filled 4f levels too high, which narrows the gap of a compound of divalent Yb or closes it.", "Beside the open 4f shell of trivalent Ce, Eu or Yb, the gap in r²SCAN+U usually opens at the 4f levels, and was 4 to 8 times too narrow in our tests on five oxides.", "With spin–orbit coupling a gap in r²SCAN+U is usually too narrow, so it needn't be nearer the real one than the gap without.", "r²SCAN+U can choose the wrong magnetic order, or give one to a crystal that really has none."], "structure": {"origin_choice": 2, "cell": {"a": 9.825}, "sites": [["Yb", "16c", 0, 0, 0], ["Mn", "16d", 0.5, 0.5, 0.5], ["O", "8a", 0.125, 0.125, 0.125], ["O", "48f", 0.42, 0.125, 0.125]], "relaxed_in": "r²SCAN+U (U = 1.7 eV on Mn)", "before_relaxation": {"source": "a guess, made by putting other elements into another crystal's structure, and relaxing or resizing it with learned potentials", "space_group": "Fd-3m", "origin_choice": 2, "cell": {"a": 9.806}, "sites": [["Yb", "16c", 0, 0, 0], ["Mn", "16d", 0.5, 0.5, 0.5], ["O", "8a", 0.125, 0.125, 0.125], ["O", "48f", 0.4206, 0.125, 0.125]]}}, "values": {"formation_energy_eV_per_atom": -2.726, "energy_above_hull_meV_per_atom": 0, "band_gap_eV": 0.79, "gap_is_direct": true, "least_direct_gap_eV": 0.79, "density_g_per_cm3": 7.96, "volume_Å3_per_atom": 10.78, "magnetic_order": "ferromagnetic", "kind_of_order_is_decided_in_this_method": true, "net_moment_μB_per_formula_unit": 8.0, "formation_energy_with_spin_orbit_eV_per_atom": -2.746, "band_gap_with_spin_orbit_eV": 0.62, "dimensions_of_bonding": 3, "is_polar": false, "nearest_neighbours_Å": {"Mn–O": 1.91, "Yb–O": 2.13}, "neighbours": {"Yb": "8 O (2 at 2.13 and 6 at 2.41 Å, the nearest two 180° apart)", "Mn": "6 O at 1.91 Å [MnO₆ octahedron, angles 83 to 97°]", "O1": "4 Yb at 2.13 Å", "O2": "2 Mn at 1.91 Å (131° apart) and 2 Yb at 2.41 Å"}, "shortest_distances_of_other_pairs_Å": {"Yb–Yb": 3.47, "Yb–Mn": 3.47, "Mn–Mn": 3.47}, "lowest_mixture_of_other_formulas": [{"formula": "Yb5Mn2O12", "space_group": "C2/m", "share_of_atoms": 0.576, "formation_energy_eV_per_atom": -2.985, "structure_is_by_analogy": true}, {"formula": "YbMn2O5", "space_group": "Pbam", "share_of_atoms": 0.242, "formation_energy_eV_per_atom": -2.517, "structure_is_from": "the Materials Project"}, {"formula": "MnO2", "space_group": "P4_2/mnm", "share_of_atoms": 0.182, "formation_energy_eV_per_atom": -1.836, "structure_is_from": "the Materials Project"}], "energy_above_that_mixture_meV_per_atom": -63}, "measured": ["Measured: saturation moment per atom 0.8364 μB (powder, SQUID saturation magnetisation at 5 K).", "Measured: saturation moment per atom 0.7909 μB (powder, 5 K, magnetization versus field)."], "notes_on_the_results": {"notes": ["Through its 8 O, Yb shares edges with 6 Yb and 6 Mn. Through its 6 O, Mn shares edges with 6 Yb, and corners with 6 Mn (Mn–O–Mn 131°).", "The relaxed crystal is itself among the listed phases, one built by analogy with a form of Tm₂Mn₂O₇.", "Occupations of the d shells' natural orbitals, out of 1 for each spin, with U = 1.7 eV on Mn: Mn, majority 0.99 × 3, 0.50 × 2 and minority 0.31 × 2, 0.12 × 2, 0.09.", "The band gap is direct, at Γ. Both edges of the gap belong to the minority spin."]}, "run_times": {"relaxation_and_ground_state": ["The learned potential PET-OMat, first guess at the structure, which DFT may not use (22 atoms): 11 s on 4 vCPUs (Intel Xeon).", "Our DFT code, r²SCAN+U single point, 7 runs (22 atoms): from 30 s (5×5×5 k-mesh, light settings) to 1.8 min (6×6×6 k-mesh, spin-polarised) on 4 vCPUs (Intel Xeon), summing to 6.5 min.", "Our DFT code, r²SCAN+U single point, 9 runs (spin-polarised): from 56 s (22 atoms, 5×5×5 k-mesh, light settings) to 5.8 min (44 atoms, 108 k-points) on 16 vCPUs (Intel Xeon), summing to 23 min.", "Our DFT code, r²SCAN+U relaxation (22 atoms, 5×5×5 k-mesh, spin-polarised, 5 steps): 47 s on 16 vCPUs (Intel Xeon).", "Our DFT code, r²SCAN+U single point with band energies (22 atoms, 6×6×6 k-mesh, bands at 29 k-points, spin-polarised): 47 s on 16 vCPUs (Intel Xeon).", "Our DFT code, r²SCAN+U single point with band energies, 2 runs (22 atoms, spin-polarised): 61 s (4×4×4 k-mesh, bands at 8 k-points) and 1.7 min (6×6×6 k-mesh, bands at 2 k-points) on 4 vCPUs (Intel Xeon).", "Our DFT code, r²SCAN+U+SOC single point with band energies, 2 runs (22 atoms, 4×4×4 k-mesh): 4.2 min (bands at 8 k-points) and 5.8 min (with a search for the band edges over many further k-points) on 16 vCPUs (Intel Xeon).", "Together these used 10 vCPU-hours."]}}